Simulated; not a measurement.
{"formula": "Sr3Ag2In", "space_group": "P4/mmm", "property": "orbital make-up of the electronic states", "method": {"name": "r²SCAN, with Löwdin's projections of the states", "program": "our DFT code", "known_error": "In our tests on 61 crystals, our DFT code and VASP agreed within 0.05 eV on a centre and 1 point on a share nine times in ten, but another choice of orbitals often changes a share by 10 to 60% of itself, and typically moves a centre by 0.1 eV, or by 0.3 for an early metal's d and 0.7 for a metal's p."}, "notes": ["Our DFT code projects the states on free atoms' orbitals, made orthogonal by Löwdin's method, and our own script averages over energy, so counts and shares are approximate.", "A shell's centre is the mean energy of the middle 80% of its filled states, over all its element's atoms, and its marks are the means around their 10% and 90% points. Its count includes its share of the bonds, so a formally empty shell has one too.", "Energies are from the Fermi level, and states are counted down to −12 eV, or −17 for In 5s and In 5p. A shell may have gaps between its marks, so its centre is a mean and needn't be a level. Weight in a distant band can pull a mark far out, and the centre too.", "Densities of states are of both spins, and are converged to about 5%, except beside narrow peaks and in dips. Those at the Fermi level are averaged over about 0.1 eV, so beside a steep edge they take in its tail.", "The rest of the states lies in shells that aren't named, such as most elements' outer s, or in no orbital, as between the atoms. Most metals' empty p shells aren't projected on, so their neighbours' counts and shares take in part of that weight.", "The empty d shell of Sr is projected on for the shares, and not for the counts.", "The d shell of Sr is wide enough to take in part of the neighbours' states, so its weight at the Fermi level can be too high.", "These states are calculated without spin–orbit coupling, which would split In 5p."], "values": {"filled_shells": {"Ag 4d": {"electrons_per_atom": 9.9, "centre_eV": -4.83, "lower_mark_eV": -5.0, "upper_mark_eV": -4.6}, "In 5s": {"electrons_per_atom": 1.6, "centre_eV": -5.06, "lower_mark_eV": -6.3, "upper_mark_eV": -2.6}, "In 5p": {"electrons_per_atom": 2.9, "centre_eV": -1.07, "lower_mark_eV": -3.3, "upper_mark_eV": -0.2}}, "states_at_the_fermi_level_per_eV_per_atom": 0.63, "mean_states_per_eV_per_atom_in_ranges_from_the_fermi_level": {"−1.5 to 0 eV": 0.49, "−0.3 to 0 eV": 0.69, "0 to 0.3 eV": 0.62, "0 to 1.5 eV": 0.58}, "shares_at_the_fermi_level_percent": {"Sr 4d": 55, "In 5p": 18, "Ag 4d": 1, "In 5s": 1, "the rest": 24}, "states_at_the_fermi_level_per_eV_per_atom_of_its_element": {"Sr 4d": 0.69, "Ag 4d": 0.023, "In 5s": 0.039, "In 5p": 0.69}}, "structure": {"cell": {"a": 3.884, "c": 12.267}, "sites": [["Sr", "1a", 0, 0, 0], ["Sr", "2g", 0, 0, 0.3228], ["Ag", "2h", 0.5, 0.5, 0.1611], ["In", "1d", 0.5, 0.5, 0.5]], "relaxed_in": "r²SCAN", "starting_structure": "a calculated one from the Alexandria database"}, "ground_state": {"method": "r²SCAN", "program": "our DFT code", "energy_above_hull_meV_per_atom": 48, "magnetic_order": "none"}, "notes_on_the_results": {"notes": ["Within 1.5 eV of the Fermi level the density of states, per eV and atom and averaged over about 0.1 eV, is highest (0.76) at −0.25 eV. Within 1.5 eV of the Fermi level it is lowest (0.29) at the lower end of that range."]}, "run_times": {"this_property": ["Our DFT code, r²SCAN single point with density of states, 2 runs (6 atoms, 243 k-points, 1,734-point k-mesh for the density of states): 20 to 32 s each on 4 vCPUs (AMD EPYC).", "Of these, the runs added for the analysis of the shells (methods run: r²SCAN) used 2.1 vCPU-minutes.", "Of these, the runs added for the analysis of the Fermi level (methods run: r²SCAN) used 80 vCPU-seconds.", "A calculation may also rest on runs that weren't added for it."]}}